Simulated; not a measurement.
{"title": "Selective deposition: Ti(NMe₂)₄ [tetrakis(dimethylamido)titanium] on a layer of the inhibitor BuSH [butanethiol] on amorphous TiO₂ with 4.1 OH per nm²", "layer": {"each_molecule_binds_by": "BuSH + OH* → C₄H₉S* + H₂O", "molecules_in_the_full_cell": 4, "molecules_per_nm2": 2.7, "note": "The layer is taken as given here, whether or not it would form and last at a process's temperature."}, "notation": "A star marks what is bound to the surface, and an inhibitor's group is written as its formula in square brackets.", "series": [{"series": "Selective deposition: Ti(NMe₂)₄ [tetrakis(dimethylamido)titanium] on a layer of BuSH [butanethiol] on each surface", "what_changes": "the surface"}, {"series": "Selective deposition: each precursor on a layer of BuSH [butanethiol] on amorphous TiO₂ with 4.1 OH per nm²", "what_changes": "the precursor"}, {"series": "Selective deposition: Ti(NMe₂)₄ [tetrakis(dimethylamido)titanium] on a layer of each inhibitor on amorphous TiO₂ with 4.1 OH per nm²", "what_changes": "the inhibitor"}], "method": {"slab": "The slab is a free film of fixed area, which a learned potential quenched from the melt and r²SCAN+rVV10 relaxed. Its lower part is held, and its back is bare. r²SCAN+rVV10 chose the places of three split water molecules on top, and found none of the potential's annealed forms lower. Learned potentials proposed the layer's packing. For this record DFT relaxed all but the 47 held atoms of the slab's 165 (Ti₃₆C₁₆H₃₈S₄O₇₁), in a periodic cell of 13.00 by 13.00 Å at 120° (1.46 nm²) that is 32.5 Å high. Those atoms and that height are the full layer's.", "dft": "Plane-wave PAW DFT, with a cutoff of 540 eV (around which the plane waves fade out), the Γ point alone, Gaussian smearing of 0.01 eV and a dipole correction. Each gas is one molecule in a box, at the same cutoff. Structures were converged on r²SCAN+rVV10's own forces, to 0.05 eV/Å, or at worst 0.1, unless a doubt says otherwise, by our optimiser, in which a learned potential only chooses the next point. Each energy is then a single point with a search for lower electronic states, magnetic ones included. The values in HSE06-D3(BJ), optB88-vdW and rev-vdW-DF2 are such single points on r²SCAN+rVV10's structures, and not those methods' own minima or saddles.", "search": "The structures were proposed by the potential PET-MAD (PET-MAD-S 1.6, learned from r²SCAN without spin), with D3(BJ) added. For binding, the whole precursor was dropped on the layer from up to 28 starts, and the lowest were briefly annealed with the layer. A reaction's own start counts as bound too, unless the potential's way in to it has a hump that would hinder it. A lower start behind such a hump is noted, or listed as a reaction if it binds by over 1.8 eV. Each search's energies count from the lowest, in DFT, of a few forms of the layer alone, among them any lower one that it had itself made. These reactions were searched, unless a note says otherwise: the sort that is fastest on the clean face and up to two others, at the roomiest places that the layer leaves, and the likeliest of a few sorts of attack on the inhibitor. For each, the precursor was lowered into the layer from up to 28 starts, held with its bonds half made, and annealed. The lowest structures were climbed to saddles, or scanned along those bonds. Where the top was low, the precursor was also drawn back out by stages, to look for a higher point on its way in. DFT then converged the best path's top and its products, but didn't follow the path between them. A saddle has a negative curvature in DFT along the reacting bonds, and may have soft unstable motions besides. Where none was reached, the top is a structure that springs held, without the springs' energy, which can lie above or below the true saddle. Where the way in has a top too, the values are for the one whose free energy at 500 K is estimated to be higher, and each rate takes whichever is higher by its own method and temperature. A second learned potential also annealed some of the best structures, and its structure is used where DFT found that clearly lower. A lower pose or path, or another reaction altogether, may exist.", "states": "All of these are r²SCAN+rVV10's, unless a key names another method. An atom's number is its place in the cell, and a bonded neighbour is any atom within about 1.3 times the sum of the covalent radii, which at a saddle can be a mere contact. Energies count from the surface before the step, with any arriving gas far away. A slab's gap and edges are those of the whole thin slab at its k-points, surface states and underside included, so they aren't the material's own. The dipole is the whole cell's, and is positive where its positive end is on top. The room above a site is the mean distance to the inhibitors' nearest heavy atom from points 1.5, 3 and 4.5 Å above it, each counted up to 6 Å. Positions are those of the precursor and the atoms that hold it, with the vacuum along +z.", "rates": "Rates are by transition-state theory, from each named method's energies on r²SCAN+rVV10's structures, with a value for each temperature. The spread is the range of the methods' logarithms. rev-vdW-DF2 and optB88-vdW are close kin, so their agreement shows little. Gases are ideal, with their translation, rigid rotation, symmetry number and spin. Calculated vibrations are r²SCAN+rVV10's harmonic ones, of the whole molecule and of the surface's light atoms that it engages. A small imaginary one counts as real, and any under 50 cm⁻¹ is raised to that. Estimated vibrations come from a rule of ours, which turns a gas's rigid motions into soft vibrations and is fitted to calculated ones, so their prefactors are only typical ones. On 919 calculated states, most of them outside that fit, it misses the free energy's thermal part by 12% on average (about 13-fold in a rate at 280 °C), and by far more with bulky ligands, so it's shifted to match a like calculated state where there is one. For a bulky precursor that is bonded or reacting on an insulator's layer, that shift instead comes from fits of ours to how tightly its structure is held, made on about 4,000 calculated states. With each face left out in turn, they miss those states' thermal part by 5% on average (about threefold in a rate at 250 °C). They're less sure in the most crowded states, and at a top that is no saddle. Every site is taken to cover 0.2 nm², to match the calculated one, to ignore its neighbours and to trap each molecule that strikes it while it's empty. Desorption follows from that by detailed balance. “At once” marks a constant over kT/h, about 10¹³ s⁻¹, where this theory fails and no spread is given. A reaction's rate is how fast an unreacted site is converted for good, if that were its only reaction. A product can fall back until its by-product leaves, or until a further step uses it up, which is assumed to take a second. Only the time that a site spends unreacted is counted, so a rate can exceed that step's. The rate includes the wait for a molecule, so it can't exceed the collisions, and methods that all reach that limit may still differ on the barrier. Tunnelling, other conformers and a weakly bound molecule's free gliding are left out, so the spread isn't the whole error. These are single steps on an ideal face, and not rates of growth."}, "known_errors": ["This method's transition states missed our check against measurements: r²SCAN+rVV10 put 18 of 19, mostly of small molecules on silicon and metals, lower against the gas than experiments do, and was off by 0.38 eV on average (76% of their mean size, or 3.7 decades in a rate at 250 °C), and rev-vdW-DF2 by 0.30 eV (59%). A second check judged r²SCAN+rVV10's mean errors by pass marks that we fixed beforehand. Its measurements are mostly of small molecules, and its desorptions mostly of weakly bound ones, near 200 K. The 55 free-energy barriers to desorption from metals were 22% off, mostly too high, which passes, but is no better than guessing one value for all (rev-vdW-DF2 was 30% off, mostly too low, and misses). Without Au and Ag r²SCAN+rVV10's error is 32%, which would miss. The 31 on bare oxides and graphite were 18% off, which passes (rev-vdW-DF2 was 29% off, and misses). The 20 prefactors of desorption were 1.5 decades off, mostly too high, which only just passes, but is no better than guessing one value for all. The 16 free-energy barriers to a first reaction on metals were 26% off, mostly too low, which misses (rev-vdW-DF2 was 26% off, mostly too low, and misses). The 14 free-energy barriers to a layer's decomposition on metals were 51% off, mostly too high, which misses, and is no better than guessing one value for all (rev-vdW-DF2 was 50% off, and misses). The worst was four times too high, in a perfect layer that left its fragments no free site, and 3 more layers gave no value. The 10 chances that a precursor reacts at a collision were 4.2 decades off, too high in 8, which misses, and is no better than guessing one value for all (rev-vdW-DF2 was 4.0 decades off, too high in 8, and misses). About half of those references are our estimates from the dose that saturates a face, whereas the calculation is for its best site. The 12 chances that H₂ or CH₄ reacts at a collision with a metal were 1.6 decades off, too high in 12, which passes (rev-vdW-DF2 was 1.0 decades off, too high in 10, and passes). The 43 full layers' densities were 27% off, which misses. On metals the outcome was right for 42 of 43 molecules that react on heating, and 18 of 27 that leave whole, which misses. Another 5 of its slowest cases hadn't ended. No rate was checked for a precursor of Mo, Ru or Hf, on a native oxide, or for any precursor on a layer.", "The layer is one packing in a small periodic cell, on an ideal slab, and a missing molecule repeats in every cell. A real layer has a range of gaps, and boundaries and dirt, and can spread aside to make room. A co-reactant can also change it, as by hydrolysing a silane's remaining ligands. So these numbers don't say whether a real film grows. No barrier in a layer has been checked against a measurement.", "Forty cases on layers were searched again, from another seed and with twice the effort. In r²SCAN+rVV10, 76 bound states moved by 0.06 eV on average (5% of the binding), and three were lower by 0.2 to 0.9 eV. 126 reactions' tops moved by 0.15 eV (13% of their mean distance from the gas's level): 12 were lower by 0.2 to 1.3 eV, and 14 higher by 0.2 to 1.0. So the fastest rate at 250 °C moved over a hundredfold on 17 of 75 faces. Both searches share their potentials and their rules for sites, and can miss the same path.", "Outside the rates, energies are electronic ones, extrapolated to no smearing, with no zero-point, thermal or entropy terms and no spin–orbit coupling. They hold for this slab and coverage, and the slab's size wasn't varied for this case.", "These are calculated steps on ideal slabs, and no forecast of whether or where a film grows, even where the methods agree. A rule that we built on such steps called 22 of 50 published cases of selective deposition rightly (44%), where always saying “no selectivity” gets 25."], "on_the_full_layer": {"the_layer_alone": {"room_above_the_roomiest_site_Å": 2.9, "gap_eV": {"r²SCAN+rVV10": 1.56, "HSE06-D3(BJ)": 2.43}, "band_edges_from_the_vacuum_eV": {"r²SCAN+rVV10": {"highest_filled": -5.82, "lowest_empty": -4.26}, "HSE06-D3(BJ)": {"highest_filled": -6.28, "lowest_empty": -3.86}}, "dipole_e_Å": 0.56}, "binding": {"value": {"quantity": "adsorption energy of the whole precursor, which is negative where it binds", "eV": {"r²SCAN+rVV10": -1.58, "HSE06-D3(BJ)": -1.61, "optB88-vdW": -1.71, "rev-vdW-DF2": -1.33}, "agreement": "The slab's 4 methods with dispersion agree on the sign, and span 0.38 eV, or 24% of r²SCAN+rVV10's value."}, "held_by": "bonding of its N to the face's Ti and bonding of its Ti to an inhibitor's S", "shortest_distances_Å": {"its Ti to an inhibitor's S": 2.68, "its N to the face's Ti": 2.14}, "height_of_its_Ti_above_the_undisturbed_layer's_highest_heavy_atom_Å": -1.1, "bader_charge_of_the_bound_molecule_e": 0.14}, "reactions": [{"sort": "exchange of its NMe₂ with the face's O–H", "equation": "O–H* + Ti(NMe₂)₄ → O–Ti(NMe₂)₃* + HNMe₂"}, {"sort": "an attack at the S that anchors the inhibitor, with a ligand going to the face's Ti", "equation": "[C₄H₉S]* + Ti(NMe₂)₄ → NMe₂* + [C₄H₉S]Ti(NMe₂)₃"}], "not_searched": ["The clean face's reaction Ti(NMe₂)₄ → Ti(NMe₂)₃* + NMe₂* wasn't searched here."], "rates": {"celsius": [150, 250, 350], "gas_pressure_Pa": 10, "log10_collisions_with_a_site_per_second": [4.2, 4.2, 4.1], "the_whole_molecule": {"vibrations": "estimated", "entropy_of_adsorption_J_per_mol_K_at_250_C_and_1_bar": -285, "desorption": {"log10_prefactor_per_second_at_250_C": 22.9, "arrhenius_activation_energy_eV_at_250_C": {"r²SCAN+rVV10": 1.46, "rev-vdW-DF2": 1.21, "optB88-vdW": 1.59, "HSE06-D3(BJ)": 1.5}, "log10_rate_constant_per_second": {"r²SCAN+rVV10": [5.4, 8.8, 11.0], "rev-vdW-DF2": [8.4, 11.2, 13.0], "optB88-vdW": [3.9, 7.5, 10.0], "HSE06-D3(BJ)": [5.0, 8.4, 10.7], "spread": [4.5, 3.7, 3.0]}}, "log10_share_of_sites_taken_if_it_did_not_react": {"r²SCAN+rVV10": [-1.2, -4.6, -6.9], "rev-vdW-DF2": [-4.2, -7.0, -8.9], "optB88-vdW": [-0.2, -3.3, -5.8], "HSE06-D3(BJ)": [-0.8, -4.2, -6.6], "spread": [4.0, 3.7, 3.1]}}, "reactions": [{"equation": "O–H* + Ti(NMe₂)₄ → O–Ti(NMe₂)₃* + HNMe₂"}, {"equation": "[C₄H₉S]* + Ti(NMe₂)₄ → NMe₂* + [C₄H₉S]Ti(NMe₂)₃, where the inhibitor's group is in square brackets", "note": "Its energy rises all the way to its products, with no transition state.", "vibrations": "estimated", "log10_chance_that_a_colliding_molecule_reacts_before_it_leaves": {"r²SCAN+rVV10": [-1.6, -1.4, -1.2], "rev-vdW-DF2": [-1.6, -1.4, -1.3], "optB88-vdW": [-3.0, -2.6, -2.2], "HSE06-D3(BJ)": [-3.1, -2.6, -2.3], "spread": [1.5, 1.2, 1.1]}, "log10_rate_per_site_per_second_if_it_were_the_only_reaction": {"r²SCAN+rVV10": [2.6, 2.8, 2.9], "rev-vdW-DF2": [2.6, 2.8, 2.9], "optB88-vdW": [0.7, 1.6, 1.9], "HSE06-D3(BJ)": [1.0, 1.6, 1.9], "spread": [1.9, 1.2, 1.0]}}]}}, "on_the_layer_with_one_molecule_missing": {"the_layer_alone": {"room_above_the_roomiest_site_Å": 4.7, "gap_eV": {"r²SCAN+rVV10": 1.53, "HSE06-D3(BJ)": 2.41}, "band_edges_from_the_vacuum_eV": {"r²SCAN+rVV10": {"highest_filled": -5.94, "lowest_empty": -4.41}, "HSE06-D3(BJ)": {"highest_filled": -6.41, "lowest_empty": -4.0}}, "dipole_e_Å": 0.45}, "binding": {"value": {"quantity": "adsorption energy of the whole precursor, which is negative where it binds", "eV": {"r²SCAN+rVV10": -1.58, "HSE06-D3(BJ)": -1.6, "optB88-vdW": -1.69, "rev-vdW-DF2": -1.32}, "agreement": "The slab's 4 methods with dispersion agree on the sign, and span 0.37 eV, or 23% of r²SCAN+rVV10's value."}, "held_by": "bonding of its N to the face's Ti and bonding of its Ti to an inhibitor's S", "shortest_distances_Å": {"its Ti to an inhibitor's S": 2.66, "its N to the face's Ti": 2.13}, "height_of_its_Ti_above_the_undisturbed_layer's_highest_heavy_atom_Å": 0.5, "bader_charge_of_the_bound_molecule_e": 0.14}, "reactions": [{"sort": "exchange of its NMe₂ with the face's O–H", "equation": "O–H* + Ti(NMe₂)₄ → O–Ti(NMe₂)₃* + HNMe₂", "outcome": "DFT converged a saddle, which in the learned potential leads from the whole precursor to the products. On the way in between the inhibitors, the potential found no hump that lay above both its own top of the reaction and a level 1.1 eV under the gas.", "values": [{"quantity": "energy of the saddle, from the layer and the gas apart", "eV": {"r²SCAN+rVV10": -1.12, "HSE06-D3(BJ)": -1.1, "optB88-vdW": -1.36, "rev-vdW-DF2": -0.94}, "agreement": "The slab's 4 methods with dispersion agree on the sign, and span 0.42 eV, or 38% of r²SCAN+rVV10's value."}, {"quantity": "barrier, from the bound precursor to the saddle", "eV": {"r²SCAN+rVV10": 0.46, "HSE06-D3(BJ)": 0.5, "optB88-vdW": 0.32, "rev-vdW-DF2": 0.39}, "agreement": "The slab's 4 methods with dispersion span 0.18 eV, or 39% of r²SCAN+rVV10's value."}, {"quantity": "reaction energy with all the products on the surface, from the layer and the gas apart", "eV": {"r²SCAN+rVV10": -2.15, "HSE06-D3(BJ)": -2.07, "optB88-vdW": -2.35, "rev-vdW-DF2": -1.87}, "agreement": "The slab's 4 methods with dispersion agree on the sign, and span 0.48 eV, or 22% of r²SCAN+rVV10's value."}, {"quantity": "reaction energy with its last product in the gas, from the layer and the gas apart", "eV": {"r²SCAN+rVV10": -1.55, "HSE06-D3(BJ)": -1.63, "optB88-vdW": -1.7, "rev-vdW-DF2": -1.4}, "agreement": "The slab's 4 methods with dispersion agree on the sign, and span 0.30 eV, or 19% of r²SCAN+rVV10's value."}], "states": [{"state": "the reaction's top", "energy_eV": -1.12, "lengths_Å": {"H109–N156": 1.49, "Ti154–O108": 3.31, "O108–H109": 1.07, "Ti154–N156": 2.0}, "height_of_its_Ti_above_the_undisturbed_layer's_highest_heavy_atom_Å": 0.6, "bonded_neighbours_Å": {"O108": "H109 1.07, Ti28 1.96, Ti49 1.98", "H109": "O108 1.07", "Ti154": "N183 1.88, N165 1.88, N174 1.94, N156 2.00", "N156": "C157 1.46, C155 1.46, Ti154 2.00"}, "bader_charges_e": {"O108": -1.24, "H109": 0.59, "Ti154": 2.06, "N156": -1.24}, "gap_eV": {"r²SCAN+rVV10": 1.65, "HSE06-D3(BJ)": 2.53}, "dipole_e_Å": 1.38}, {"state": "the products on the surface", "energy_eV": -2.15, "lengths_Å": {"H109–N156": 1.03, "Ti154–O108": 2.04, "O108–H109": 2.29, "Ti154–N156": 2.19}, "height_of_its_Ti_above_the_undisturbed_layer's_highest_heavy_atom_Å": -0.3, "bonded_neighbours_Å": {"O108": "Ti28 1.95, Ti49 1.98, Ti154 2.04", "H109": "N156 1.03", "Ti154": "N183 1.88, N165 1.96, N174 1.97, N156 2.19, O108 2.04", "N156": "H109 1.03, C155 1.47, C157 1.47, Ti154 2.19"}, "bader_charges_e": {"O108": -1.23, "H109": 0.43, "Ti154": 2.1, "N156": -1.13}, "gap_eV": {"r²SCAN+rVV10": 1.6, "HSE06-D3(BJ)": 2.53}, "dipole_e_Å": 1.33}, {"state": "the surface without what leaves", "energy_eV": -1.55, "lengths_Å": {"Ti154–O108": 1.96}, "height_of_its_Ti_above_the_undisturbed_layer's_highest_heavy_atom_Å": -0.8, "bonded_neighbours_Å": {"O108": "Ti28 1.93, Ti49 1.94, Ti154 1.96", "Ti154": "N174 1.90, N183 1.91, N165 1.91, O108 1.96, S144 2.87"}, "bader_charges_e": {"O108": -1.23, "Ti154": 2.09}, "gap_eV": {"r²SCAN+rVV10": 1.35, "HSE06-D3(BJ)": 2.3}, "dipole_e_Å": 0.92}], "positions_Å": {"the reaction's top": "Ti28 2.76 10.08 15.72; Ti49 2.55 13.14 15.95; O108 3.22 11.56 16.93; H109 3.30 11.46 17.99; Ti154 2.84 13.21 19.77; C155 4.40 10.65 19.90; N156 3.15 11.25 19.45; C157 2.08 10.26 19.41; H158 4.26 10.10 20.84; H159 4.79 9.95 19.15; H160 5.16 11.41 20.07; H161 1.13 10.70 19.11; H162 1.94 9.78 20.39; H163 2.31 9.46 18.69; C164 4.58 14.87 21.68; N165 3.69 13.79 21.34; C166 3.33 12.95 22.47; H167 5.54 14.50 22.07; H168 4.78 15.49 20.81; H169 4.14 15.51 22.46; H170 2.65 12.15 22.16; H171 2.83 13.53 23.26; H172 4.22 12.47 22.91; C173 5.09 13.89 18.27; N174 3.67 14.22 18.33; C175 3.46 15.64 18.10; H176 5.26 12.84 18.49; H177 5.68 14.50 18.97; H178 5.48 14.06 17.26; H179 2.40 15.89 18.17; H180 4.02 16.25 18.83; H181 3.82 15.93 17.10; C182 0.40 14.62 20.87; N183 1.03 13.72 19.93; C184 0.10 13.21 18.94; H185 1.12 14.98 21.60; H186 -0.03 15.49 20.35; H187 -0.42 14.12 21.40; H188 0.61 12.57 18.21; H189 -0.68 12.60 19.42; H190 -0.36 14.02 18.38"}}, {"sort": "an attack at the S that anchors the inhibitor, with a ligand going to the face's Ti", "equation": "[C₄H₉S]* + Ti(NMe₂)₄ → NMe₂* + [C₄H₉S]Ti(NMe₂)₃", "outcome": "Its products lie above any top that was found, so it rises to them.", "values": [{"quantity": "reaction energy with its last product in the gas, from the layer and the gas apart", "eV": {"r²SCAN+rVV10": 0.07, "HSE06-D3(BJ)": 0.21, "optB88-vdW": 0.23, "rev-vdW-DF2": 0.07}, "agreement": "The slab's 4 methods with dispersion agree on the sign, and span 0.16 eV, about a value near zero."}], "states": [{"state": "the surface without what leaves", "energy_eV": 0.07, "lengths_Å": {"N156–Ti67": 1.87}, "bonded_neighbours_Å": {"Ti67": "O38 1.81, O24 1.84, O74 1.88, N156 1.87", "N156": "C157 1.45, C155 1.45, Ti67 1.87"}, "bader_charges_e": {"Ti67": 2.21, "N156": -1.19}, "gap_eV": {"r²SCAN+rVV10": 1.56, "HSE06-D3(BJ)": 2.46}, "dipole_e_Å": 0.67}]}], "not_searched": ["The clean face's reaction Ti(NMe₂)₄ → Ti(NMe₂)₃* + NMe₂* wasn't searched here."], "rates": {"celsius": [150, 250, 350], "gas_pressure_Pa": 10, "log10_collisions_with_a_site_per_second": [4.2, 4.2, 4.1], "the_whole_molecule": {"vibrations": "estimated", "entropy_of_adsorption_J_per_mol_K_at_250_C_and_1_bar": -276, "desorption": {"log10_prefactor_per_second_at_250_C": 22.4, "arrhenius_activation_energy_eV_at_250_C": {"r²SCAN+rVV10": 1.46, "rev-vdW-DF2": 1.2, "optB88-vdW": 1.57, "HSE06-D3(BJ)": 1.48}, "log10_rate_constant_per_second": {"r²SCAN+rVV10": [5.0, 8.3, 10.6], "rev-vdW-DF2": [8.0, 10.8, 12.6], "optB88-vdW": [3.7, 7.3, 9.7], "HSE06-D3(BJ)": [4.7, 8.1, 10.4], "spread": [4.3, 3.5, 2.9]}}, "log10_share_of_sites_taken_if_it_did_not_react": {"r²SCAN+rVV10": [-0.8, -4.1, -6.4], "rev-vdW-DF2": [-3.8, -6.6, -8.5], "optB88-vdW": [-0.1, -3.1, -5.5], "HSE06-D3(BJ)": [-0.6, -3.9, -6.2], "spread": [3.7, 3.5, 3.0]}}, "reactions": [{"equation": "O–H* + Ti(NMe₂)₄ → O–Ti(NMe₂)₃* + HNMe₂", "vibrations": "calculated and estimated", "over_its_transition_state_from_the_bound_molecule": {"log10_prefactor_per_second_at_250_C": 14.8, "arrhenius_activation_energy_eV_at_250_C": {"r²SCAN+rVV10": 0.42, "rev-vdW-DF2": 0.34, "optB88-vdW": 0.28, "HSE06-D3(BJ)": 0.45}, "log10_rate_constant_per_second": {"r²SCAN+rVV10": [9.8, 10.8, 11.4], "rev-vdW-DF2": [10.7, 11.5, 12.0], "optB88-vdW": [11.4, 12.1, 12.5], "HSE06-D3(BJ)": [9.4, 10.4, 11.1], "spread": [2.0, 1.7, 1.4]}}, "log10_reverse_rate_constant_per_second": {"r²SCAN+rVV10": [4.6, 6.7, 8.2], "rev-vdW-DF2": [5.8, 7.6, 8.9], "optB88-vdW": [5.2, 7.2, 8.5], "HSE06-D3(BJ)": [5.4, 7.3, 8.7], "spread": [1.2, 0.9, 0.7]}, "desorption_of_its_by_product": "at once", "log10_chance_that_a_colliding_molecule_reacts_before_it_leaves": {"r²SCAN+rVV10": [0.0, 0.0, -0.1], "rev-vdW-DF2": [0.0, -0.1, -0.7], "optB88-vdW": [0.0, 0.0, 0.0], "HSE06-D3(BJ)": [0.0, 0.0, -0.1], "spread": [0.0, 0.1, 0.7]}, "log10_rate_per_site_per_second_if_it_were_the_only_reaction": {"r²SCAN+rVV10": [4.2, 4.2, 4.1], "rev-vdW-DF2": [4.2, 4.1, 3.4], "optB88-vdW": [4.2, 4.2, 4.1], "HSE06-D3(BJ)": [4.2, 4.2, 4.1], "spread": [0.0, 0.1, 0.7]}}, {"equation": "[C₄H₉S]* + Ti(NMe₂)₄ → NMe₂* + [C₄H₉S]Ti(NMe₂)₃, where the inhibitor's group is in square brackets", "note": "Its energy rises all the way to its products, with no transition state.", "vibrations": "estimated", "log10_rate_per_site_per_second_if_it_were_the_only_reaction": {"r²SCAN+rVV10": [2.8, 3.0, 3.1], "rev-vdW-DF2": [3.0, 3.1, 3.1], "optB88-vdW": [0.4, 1.6, 1.9], "HSE06-D3(BJ)": [1.2, 1.7, 2.0], "spread": [2.6, 1.5, 1.2]}}]}}, "notes_on_the_results": {"doubts": ["This is one patch of 1.5 nm² of one glass, whose sites differ from each other and from other patches'. It has a hollow about 5 Å deep. In r²SCAN+rVV10 its three water molecules gain 1.35, 1.05 and 0.44 eV in turn, so the last is too weakly bound to stay even in moist air, and the second would probably desorb in a hot, dry reactor."]}, "run_times": ["annealing of the layer with the learned potential PET-MAD and D3(BJ), 2 runs (153 to 165 atoms): 494 to 611 s each on 16 vCPUs (AMD EPYC, Intel Xeon).", "search for the precursor's poses on the layer with the learned potential PET-MAD and D3(BJ), 2 runs (190 to 202 atoms): 1,328 to 1,481 s each on 16 vCPUs (AMD EPYC).", "search for the precursor's reaction in the layer with the learned potential PET-MAD and D3(BJ), 4 runs (190 to 202 atoms): 4,390 to 6,385 s each on 16 vCPUs (AMD EPYC).", "r²SCAN+rVV10 relaxation of a molecule in the DFT code, with the learned potential PET-MAD choosing the steps, 3 runs (37 to 42 atoms): 45 to 669 s each on 16 vCPUs (AMD EPYC, Intel Xeon).", "r²SCAN+rVV10 single point of a molecule in the DFT code, with a search for lower electronic states, 3 runs (37 to 42 atoms): 45 to 60 s each on 16 vCPUs (AMD EPYC).", "r²SCAN+rVV10 relaxation, with the learned potential PET-MAD choosing the steps, 23 runs (148 to 202 atoms): 38 to 490 s each on 16 vCPUs (AMD EPYC, Intel Xeon).", "anneals by molecular dynamics, and relaxations with a learned potential, and not DFT, 6 runs (190 to 202 atoms): 157 to 256 s each on one shared H100.", "r²SCAN+rVV10 single point, with a search for lower electronic states, 18 runs (148 to 202 atoms): 151 to 844 s each on 16 vCPUs (AMD EPYC, Intel Xeon).", "r²SCAN+rVV10 search for a saddle in the DFT code, with the learned potential PET-MAD choosing the steps, 4 runs (190 to 202 atoms): 198 to 3,077 s each on 16 vCPUs (AMD EPYC, Intel Xeon).", "r²SCAN+rVV10 held relaxation, with the learned potential PET-MAD choosing the steps, 5 runs (190 to 202 atoms): 55 to 304 s each on 16 vCPUs (AMD EPYC).", "r²SCAN+rVV10 relaxation of a molecule in the DFT code, with the learned potential PET-MAD choosing the steps (10 atoms): 20 s on 8 vCPUs (AMD EPYC).", "r²SCAN+rVV10 single point of a molecule in the DFT code, with a search for lower electronic states (10 atoms): 21 s on 8 vCPUs (AMD EPYC).", "rev-vdW-DF2 single point, with a search for lower electronic states, 3 runs (153 to 165 atoms): 102 to 116 s each on 16 vCPUs (AMD EPYC, Intel Xeon).", "optB88-vdW single point, with a search for lower electronic states, 3 runs (153 to 165 atoms): 71 to 111 s each on 16 vCPUs (AMD EPYC).", "HSE06-D3(BJ) single point, with a search for lower electronic states, 2 runs (153 to 165 atoms): 24 to 25 s each on one H200.", "rev-vdW-DF2 single point of a molecule in the DFT code, with a search for lower electronic states, 3 runs (37 to 42 atoms): 22 to 93 s each on 16 vCPUs (AMD EPYC, Intel Xeon).", "optB88-vdW single point of a molecule in the DFT code, with a search for lower electronic states, 3 runs (37 to 42 atoms): 33 to 86 s each on 16 vCPUs (AMD EPYC, Intel Xeon).", "HSE06-D3(BJ) single point of a molecule in the DFT code, with a search for lower electronic states (37 atoms): 10 s on one H200.", "rev-vdW-DF2 single point of a molecule in the DFT code, with a search for lower electronic states (10 atoms): 14 s on 8 vCPUs (AMD EPYC).", "optB88-vdW single point of a molecule in the DFT code, with a search for lower electronic states (10 atoms): 15 s on 8 vCPUs (AMD EPYC).", "HSE06-D3(BJ) single point of a molecule in the DFT code, with a search for lower electronic states (10 atoms): 18 s on 8 vCPUs (AMD EPYC).", "HSE06-D3(BJ) single point of a molecule in the DFT code, with a search for lower electronic states, 2 runs (42 atoms): 91 to 286 s each on 16 vCPUs (AMD EPYC, Intel Xeon).", "rev-vdW-DF2 single points on 8 structures in the DFT code, with a search for lower electronic states (202 atoms): 1,254 s on 16 vCPUs (Intel Xeon).", "optB88-vdW single points on 8 structures in the DFT code, with a search for lower electronic states (202 atoms): 2,014 s on 16 vCPUs (Intel Xeon).", "HSE06-D3(BJ) single points on 8 structures in the DFT code, with a search for lower electronic states (202 atoms): 4,539 s on 16 vCPUs (AMD EPYC).", "rev-vdW-DF2 single points on 7 structures in the DFT code, with a search for lower electronic states (190 atoms): 684 s on 16 vCPUs (AMD EPYC).", "optB88-vdW single points on 7 structures in the DFT code, with a search for lower electronic states (190 atoms): 475 s on 16 vCPUs (AMD EPYC).", "HSE06-D3(BJ) single points on 7 structures in the DFT code, with a search for lower electronic states (190 atoms): 9,788 s on 16 vCPUs (Intel Xeon).", "r²SCAN+rVV10 force constants by finite differences in the DFT code, 5 runs (37 to 190 atoms): 109 to 8,532 s each on 16 vCPUs (AMD EPYC, Intel Xeon).", "HSE06-D3(BJ) single point, with a search for lower electronic states (160 atoms): 416 s on 16 vCPUs (AMD EPYC).", "ωB97M-V single point, with a search for lower electronic states (160 atoms): 2,709 s on 16 vCPUs (AMD EPYC)."]}